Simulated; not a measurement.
{"formula": "Sr2Ga3Al4Sn", "space_group": "P-4m2", "property": "Mössbauer parameters", "of": {"nucleus": "119Sn"}, "method": {"name": "r²SCAN", "program": "dft", "known_error": "In our tests its isomer shifts missed 27 measured ones by 0.12 mm/s on average, and its splittings were typically a quarter off, and too large for tin(II)."}, "notes": ["The parameters are for atoms at rest. Velocities are for the γ ray of 23.87 keV. The splitting has the sign of eQVzz, for the excited level's tabulated quadrupole moment Q of −132 mb (Stone, IAEA, INDC(NDS)-0833, 2021).", "The isomer shift is against CaSnO₃ or SnO₂, from the density at the nucleus by a straight line that is fitted to the measured shifts of 27 sites. How well it ranks similar crystals hasn't been tested.", "Spin–orbit coupling is left out, which can move the gradients at and beside Sn. In our tests it moved some heavy elements' by next to nothing, and Bi's in Bi₂Se₃ by over half."], "structure": {"cell": {"a": 4.562, "c": 10.812}, "sites": [["Sr", "2g", 0, 0.5, 0.2554], ["Ga", "1a", 0, 0, 0], ["Ga", "2g", 0, 0.5, 0.6275], ["Al", "1c", 0.5, 0.5, 0.5], ["Al", "1d", 0, 0, 0.5], ["Al", "2g", 0, 0.5, 0.8615], ["Sn", "1b", 0.5, 0.5, 0]], "relaxed_in": "r²SCAN", "starting_structure": "a calculated one from the Alexandria database"}, "values": {"sites": {"Sn": {"isomer_shift_mm_per_s": 2.06, "quadrupole_splitting_mm_per_s": 1.02, "Vzz_1e21_V_per_m2": -12.3, "asymmetry": 0, "Vzz_axis": "along c"}}}, "ground_state": {"method": "r²SCAN", "program": "dft", "energy_above_hull_meV_per_atom": 63, "magnetic_order": "none"}, "notes_on_the_results": {"notes": ["By Löwdin's projections, Sn's valence shell holds 1.25 s and 2.66 p electrons, of which the p orbital along the axis of Vzz holds 1.01 electrons, and the two across it 0.83 each on average. These counts move charge from anions to cations, so they compare only between sites with like neighbours, and to about 0.03 electron. In our tests an imbalance of under 0.2 electron followed the gradient poorly. In a few test crystals an s electron was worth about +3.6 mm/s of shift, and a p electron −0.4."]}, "run_times": {"this_property": ["r²SCAN single point with electric field gradients (10 atoms, 1,690 k-points): 15 s on 16 vCPUs (AMD EPYC).", "r²SCAN single point with electric field gradients (10 atoms, 784 k-points): 38 s on 4 vCPUs (Intel Xeon).", "r²SCAN single point (10 atoms, 384 k-points): 26 s on 4 vCPUs (AMD EPYC).", "Together these used 8.3 vCPU-minutes."]}}